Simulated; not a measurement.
{"formula": "Ni3Cu", "space_group": "Imm2", "property": "magnetic ground state among collinear orders", "method": {"name": "r²SCAN", "program": "dft", "known_error": "On metals of V to Ni other than oxides and halides in our tests, it told rightly whether a magnet has a net moment or is an antiferromagnet in 82 of 96, made strong magnets' net moments 14% too large on average, and gave moments to 13 of 22 that have no magnetic order. Its competing phases and elements may have used one too. Put on one zero, their energies agreed within 0.13 meV per atom in nine of ten, but about one magnetic run in fifty ended in another state."}, "notes": ["The moments are spins alone, and a site's is that within a sphere whose radius is about 0.4 of its atom's shortest bond.", "A label such as Ni1 counts that element's sites, in the structure's order.", "Moments that are too large can reverse the polarisation's sign, as they do in iron.", "In our tests r²SCAN made most magnetic metals' net moments too large, a few by over half. A weak moment can be several times too large, and even a large one may not be real."], "caution": "Some of these results are doubtful; see the notes after them.", "values": {"magnetic_order": "ferromagnetic", "kind_of_order_is_decided_in_this_method": true, "net_moment_μB_per_formula_unit": 1.87, "magnetisation_T": 0.51, "site_moments_μB": {"Ni1": 0.68, "Ni2": 0.7}, "spin_polarisation_at_fermi_level_percent": -61, "list_of_orders": [{"order": "parallel spins", "energy_meV_per_magnetic_atom": 0}, {"order": "spins opposed in half of the Ni1–Ni2 pairs at 2.46 Å, none of the Ni2–Ni2 pairs at 2.47 Å and half of the Ni1–Ni2 pairs at 3.51 Å", "energy_meV_per_magnetic_atom": 35}, {"order": "spins opposed in none of the Ni1–Ni2 pairs at 2.46 Å, 1/3 of the Ni2–Ni2 pairs at 2.47 Å and half of the Ni1–Ni2 pairs at 3.51 Å", "energy_meV_per_magnetic_atom": 40}]}, "structure": {"cell": {"a": 2.467, "b": 8.118, "c": 4.286}, "sites": [["Ni", "2a", 0, 0, 0], ["Ni", "4d", 0, 0.2528, 0.3344], ["Cu", "2b", 0, 0.5, 0.9984]], "relaxed_in": "r²SCAN", "starting_structure": "a calculated one from the Alexandria database"}, "ground_state": {"method": "r²SCAN", "program": "dft", "energy_above_hull_meV_per_atom": 59}, "notes_on_the_results": {"notes": ["By their coarse meshes of k-points, the list's energies can be several meV off.", "The polarisation is averaged over about 0.1 eV, and is negative since it favours the minority spin.", "Another structure of this formula, one from Alexandria in space group R-3m, lies 33 meV per atom below the crystal.", "This is the lowest state found from 11 collinear starts. The list's distances and energies, per Ni, are from rougher runs with fewer k-points, on the structure relaxed from parallel spins. With the two compared states relaxed and with the full k-points, the best other state lies 34 meV per Ni higher. The list leaves out further states, from +55 up."]}}